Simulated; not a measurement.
{"property": "capture of carriers at a defect's level", "host": "tetragonal SrTiO₃", "formula": "SrTiO3", "space_group": "I4/mcm", "defect": "Mo on a site of Ti", "symbol": "Mo_Ti", "level": "(0/-1)", "series": ["Capture at the levels of Mo_Ti in tetragonal SrTiO₃", "Capture at the (0/-1) level of Mo_Ti in tetragonal SrTiO₃, alone and with a neighbouring defect", "Capture at the (0/-1) level of defects on a site of Ti in tetragonal SrTiO₃", "Capture at the (0/-1) level of Mo on a cation's site, in several hosts"], "method": "Every value is calculated by DFT, and not measured, in our plane-wave PAW DFT code. Each is under its method's name: the screened hybrid HSE06; DD-r²SCAN, which is r²SCAN with a share of 1/ε∞ = 0.177 of unscreened exact exchange; the middle-range hybrid HISS; or plain r²SCAN, whose gap is too narrow. The cell has 130 sites, on r²SCAN's lattice, with one mean-value k-point and smooth cutoffs centred on 510 eV (HSE06 and HISS) and 540 eV (DD-r²SCAN and r²SCAN). Each charge's start came from a search of many sites, shapes and spins in r²SCAN and HSE06. HSE06 relaxed those starts. To find two states that a downhill path joins, one charge's structure is then given the other charge and relaxed. Each method relaxed both states at those spins, and followed each along the line through the minima, with closed shells kept unpolarised. Lower electronic states were searched for at both minima's structures, and not at the other points. The points take a looser SCF tolerance than the default, which moved a test's energy by under 0.2 meV. Where the carrier leaves its orbital on the defect, the difference of the two curves is extended as a straight line. Levels have Kumagai and Oba's correction (Phys. Rev. B 89, 195205), and count from that method's own band edges. The ions beyond the cell are added, as a second vibration that a point charge displaces, to the relaxation energies, Huang–Rhys factors, light, barriers and cross-sections. Cross-sections follow Alkauskas, Yan and Van de Walle (Phys. Rev. B 90, 075202), on each method's anharmonic curves. All take HSE06's electron–phonon coupling with the bands within 26 meV of the edge, uncorrected for the cell's charge, and a point charge's Sommerfeld factor at HSE06's harmonic mean mass. That analysis is by our own code. There is no spin–orbit coupling, dispersion term, vibrational entropy or narrowing of the gap by vibrations.", "lab_check": {"result": "This kind missed most of the marks that were set before it was compared with measurements. Only its levels passed. The figures are HSE06's, mostly for Si, Ge and GaN, and no gate oxide or silicon nitride was checked.", "levels": "Passed in HSE06 and DD-r²SCAN, and missed in the other two. 55 of 57 were found, and missed by 0.13 eV on average (10% of the gap), and by up to 0.67. DD-r²SCAN's missed by 0.13, HISS's by 0.18 and r²SCAN's by 0.28. Differences within a host missed by 0.14 eV, which is 90% of their mean size, though those over 0.2 eV had the right sign in 93% of pairs. The only three in oxides (Ga₂O₃ and ZnO) were all about 0.4 eV too shallow (34 to 71% of their depth). HSE06's gaps of GaN and AlN are 8% too narrow, and the other hybrids' 5 to 16% too wide. Oxides' gaps may be further off.", "relaxation_energies": "Missed. 20 were too large by 0.17 eV on average (53% of the measured mean), as an offset and not a factor, and the other hybrids' were larger still. In GaN about 0.07 eV of that comes from how the measured ones are defined. Changes within a host were good to 28%, and those over 0.1 eV had the right sign in 96% of pairs. Ten phonon energies were 37% too low, largely as they leave out the ions beyond the cell.", "light": "Missed. All 16 energies were too low, by 0.45 eV on average (17%; DD-r²SCAN's missed by 12% and HISS's by 11%) and by up to 1.3 in ZnO, though changes over 0.2 eV within a host all had the right sign. Ten widths in GaN were within 11% on average, but their order was unreliable.", "cross_sections": "Missed badly. 30 of 44 got a value. The 16 that release under three times their relaxation energy were off by a median factor of 10, and by up to 10⁵. The other 14 were off by a median factor of about 6,000, and by up to 10¹⁰ or more, nearly all too low, as were all 7 at attractive centres.", "barriers": "Missed. The cross-sections' own had a value for only 11, which missed by 0.02 eV on average, or as much as their size. Of the 16 classical barriers on the curves, 8 were under 0.1 eV, and the rest were 0.12 to 2.3 eV. So a high barrier or a small cross-section here doesn't show that the real capture is slow."}, "known_error": "A random sample, of 69 levels of 25 defects, was repeated in HSE06 in a cell about twice as large, at one k-point. In gaps over 2 eV the levels moved by 0.3% of the gap on average, the relaxation energies by 1.5% of their mean and the barriers by 5% of theirs. In narrower gaps those were 1.3%, 7% and 27%, the last mostly in a few cases. Cross-sections typically moved under twofold, but at worst by over 10⁵ (in Ge). By the later, fuller set of those repeats, about one in nine distances between the minima, and one in seven Huang–Rhys factors, moved by 10% or more. Searching 26 crossings in all coordinates changed their barriers by about 20% of their mean, and lowered 5 by over 0.1 eV. In a small cell, VASP's HSE06 repeated 172 sums of the two relaxation energies to 0.3% of their mean in the wider gaps, and to 0.5% in the narrower. In one more it ended in another electronic state, and was 55% higher. A barrier that rests on an extended curve is rough. Searching 47 defects again, with three times the random moves, found a state that was over 0.1 eV lower at 5 of their 154 stable charges (3%), all in oxides.", "definitions": "Q is the mass-weighted distance along the straight line from the higher charge's minimum (x = 0) to the lower's (x = 1). A charge's relaxation energy is its energy at the other's structure above its own minimum. Its phonon energy is from the cell's curvature along Q about that minimum, and its Huang–Rhys factor counts the phonons in its relaxation. A barrier on the curves is the least classical energy at which the two states meet, with the carrier at its band's edge. Tunnelling or a crossing off the line can make a real activation energy far lower, and a repulsive centre's field adds to it. Marcus's is (released − λ)²/4λ, for the mean relaxation energy λ, where the two are within twofold. A capture is inverted if it releases more than the final charge's relaxation energy. Light's energies are vertical ones, between the level and that band's edge. They're given where they lie in the gap and both charges keep the carrier on the defect, and don't show that it glows. A width is at half height, for a Gaussian. It takes one vibration along the line for all those in the cell, and so is narrower than they would give wherever soft and stiff ones both take part. A cross-section is for direct capture by many phonons alone, into one final structure, and is the coefficient over √(3kT/m), with the density-of-states mass. It leaves out capture through excited or hydrogen-like states, other vibrations, Auger capture and light, so a real one can be far larger. The carrier is taken to be in its band, though many oxides trap holes by themselves. A host's atom between the sites, with an empty site beside it, has sometimes just swung aside by about 1 Å, with its bonds whole. A small v is a vacancy.", "notes_with_values_in_HSE06_unless_they_name_another_method": ["This host has a very soft polar vibration, so its values depend more than most on the cell and the lattice.", "Some of these results are doubtful; see the notes after them."], "band_gap_eV": {"HSE06": 3.35, "DD-r²SCAN": 3.75, "HISS": 4.06, "r²SCAN": 2.3}, "level_above_valence_band_eV": {"HSE06": 2.94, "DD-r²SCAN": 3.08, "HISS": 3.4, "r²SCAN": 2.18}, "distance_between_the_minima_u½Å": {"HSE06": 1.54, "DD-r²SCAN": 1.66, "HISS": 1.89, "r²SCAN": 1.18}, "longest_move_of_an_atom_Å": {"HSE06": 0.08, "DD-r²SCAN": 0.09, "HISS": 0.11, "r²SCAN": 0.05}, "part_of_each_relaxation_energy_from_ions_beyond_the_cell_eV": 0.31, "states": [{"charge": 0, "net_spin_μB": 2, "structure_in_HSE06": "One Mo lies on a 6-fold site of Ti, with 6 O at 1.95 to 2.03 Å.", "relaxation_energy_eV": {"HSE06": 0.78, "DD-r²SCAN": 0.81, "HISS": 0.95, "r²SCAN": 0.54}, "phonon_energy_meV": {"HSE06": 41, "DD-r²SCAN": 39, "HISS": 39, "r²SCAN": 37}, "Huang_Rhys_factor": {"HSE06": 15.0, "DD-r²SCAN": 16.0, "HISS": 20.0, "r²SCAN": 9.6}}, {"charge": -1, "net_spin_μB": 3, "structure_in_HSE06": "One Mo lies on a 6-fold site of Ti, with 6 O at 2.03 Å.", "relaxation_energy_eV": {"HSE06": 0.73, "DD-r²SCAN": 0.74, "HISS": 0.9, "r²SCAN": 0.5}, "phonon_energy_meV": {"HSE06": 40, "DD-r²SCAN": 38, "HISS": 39, "r²SCAN": 36}, "Huang_Rhys_factor": {"HSE06": 14.0, "DD-r²SCAN": 15.0, "HISS": 18.0, "r²SCAN": 8.7}}], "electron_capture": {"reaction": "Mo_Ti(0) + e⁻ → Mo_Ti(-1)", "centre": "neutral", "energy_released_eV": {"HSE06": 0.41, "DD-r²SCAN": 0.67, "HISS": 0.65, "r²SCAN": 0.13}, "barrier_on_the_curves_eV": {"HSE06": 0.04, "DD-r²SCAN": 0.0, "HISS": 0.02, "r²SCAN": 0.07}, "Marcus's_barrier_eV": {"HSE06": 0.04, "DD-r²SCAN": 0.0, "HISS": 0.02, "r²SCAN": 0.07}, "absorbed_light_that_frees_the_carrier_eV": {"HSE06": 1.19, "DD-r²SCAN": 1.48, "HISS": 1.61, "r²SCAN": 0.67}, "no_cross_section": "No usable electron–phonon coupling was obtained."}, "hole_capture": {"reaction": "Mo_Ti(-1) + h⁺ → Mo_Ti(0)", "centre": "attractive", "energy_released_eV": {"HSE06": 2.94, "DD-r²SCAN": 3.08, "HISS": 3.4, "r²SCAN": 2.18}, "barrier_rests_on_an_extended_curve_in": "HSE06, DD-r²SCAN, HISS and r²SCAN", "Marcus's_barrier_eV": {"HSE06": 1.58, "DD-r²SCAN": 1.71, "HISS": 1.66, "r²SCAN": 1.32}, "emitted_light_eV": {"HSE06": 2.16, "DD-r²SCAN": 2.27, "HISS": 2.45, "r²SCAN": 1.64}, "its_width_at_0_K_eV": {"DD-r²SCAN": 0.52}, "doubts_on_the_cross_section": "In HSE06 the capture releases over three times its relaxation energy, where one vibration gives far too little, and other routes usually take over. An attractive centre often captures much faster through its hydrogen-like states.", "direct_multiphonon_cross_section_at_300_K_cm²": {"HSE06": "under 1e-24", "DD-r²SCAN": "under 1e-24", "HISS": "under 1e-24", "r²SCAN": 2.1e-22}, "in_HSE06": {"coupling_eV_per_u½Å": 0.031, "coupling_taken_at": "Mo_Ti(0)", "Sommerfeld_factor_at_300_K": 1.3}}, "agreement_between_methods": {"the_level_lies": {"in the gap's upper half": "HSE06, DD-r²SCAN, HISS and r²SCAN"}, "the_lower_barrier_on_the_curves_is": {"the electron's": "HSE06, DD-r²SCAN, HISS and r²SCAN"}, "the_electron's_capture_is": {"not inverted": "HSE06, DD-r²SCAN, HISS and r²SCAN"}, "the_hole's_capture_is": {"inverted": "HSE06, DD-r²SCAN, HISS and r²SCAN"}, "range_of_λ_among_the_hybrids_as_percent_of_its_mean": 21}, "atoms_in_HSE06": {"orbital_that_takes_the_carrier": "By Löwdin's projections at x = 0.5 and one k-point, which can make like atoms differ, it has 58% on Mo1 (mostly d), and 3% on the half of the atoms that is furthest from the defect.", "bonds_and_near_distances_that_change_most_Å_from_0_to_-1": ["Ti4–O1 2.013 → 1.882", "Ti3–O2 1.990 → 1.875", "Ti4–O8 1.885 → 1.973", "Ti1–O3 1.945 → 1.859", "O1–Mo1 1.948 → 2.032", "Ti3–O7 1.895 → 1.976"], "columns": "atom | place at x = 0, in Å from the defect's middle | move to x = 1, in Å | moments at x = 0 and 1, in μB | Bader charges likewise", "nearest_atoms": ["Mo1 | 0.00 0.00 0.00 | 0.00 0.00 0.01 | 1.37 1.98 | 2.39 2.09", "O1 | -0.02 0.10 -1.95 | 0.01 -0.01 -0.08 | 0.05 0.05 | -1.33 -1.34", "O2 | 1.32 -1.45 -0.03 | 0.03 -0.07 -0.02 | 0.04 0.05 | -1.33 -1.33", "O3 | -1.34 1.45 0.11 | -0.01 0.06 -0.04 | 0.04 0.05 | -1.33 -1.33", "O4 | -0.02 -0.09 2.00 | 0.01 -0.01 0.04 | 0.03 0.05 | -1.33 -1.33", "O5 | 1.49 1.37 0.08 | 0.02 -0.02 -0.01 | 0.06 0.05 | -1.32 -1.33", "O6 | -1.50 -1.37 -0.05 | -0.01 0.02 0.00 | 0.05 0.05 | -1.32 -1.33", "Sr1 | -2.76 0.00 1.96 | 0.00 0.01 0.00 | 0.01 0.01 | 1.64 1.64", "Sr2 | 0.03 -2.79 1.95 | 0.00 0.01 -0.01 | 0.01 0.01 | 1.64 1.63", "Sr3 | -2.75 0.00 -2.01 | 0.00 0.01 0.01 | 0.01 0.01 | 1.64 1.64", "Sr4 | 0.03 2.79 1.95 | 0.00 0.00 0.01 | 0.01 0.01 | 1.64 1.64", "Sr5 | 2.81 0.00 1.95 | 0.00 0.00 0.00 | 0.01 0.01 | 1.64 1.63", "Sr6 | 0.03 2.77 -2.00 | 0.00 -0.01 0.01 | 0.01 0.01 | 1.64 1.64", "Sr7 | 0.02 -2.77 -2.00 | 0.00 0.01 0.00 | 0.01 0.01 | 1.64 1.63", "Ti1 | -2.74 2.80 -0.04 | 0.03 -0.02 0.03 | 0.03 0.07 | 2.40 2.39", "Ti2 | 0.05 0.00 3.92 | 0.00 -0.01 -0.02 | 0.03 0.07 | 2.40 2.39", "Ti3 | 2.81 -2.76 -0.04 | -0.04 0.03 -0.01 | 0.02 0.07 | 2.40 2.39", "Ti4 | 0.04 -0.01 -3.96 | 0.00 0.00 0.05 | 0.02 0.06 | 2.40 2.39", "O7 | 4.17 -4.08 0.09 | 0.05 -0.01 -0.01 | 0.00 0.00 | -1.35 -1.36", "O8 | -0.02 -0.09 -5.84 | -0.01 0.01 -0.04 | 0.00 0.00 | -1.35 -1.37"]}, "curves_in_HSE06": {"columns": "x | Q in u½Å | the cell's energy in eV above its own minimum, of Mo_Ti(0) | of Mo_Ti(-1). Brackets mark a point that the curve leaves out, as one charge's electrons are changing their state there or before it, and a dash one that wasn't obtained.", "points": ["-2.30 | -3.55 | 2.579 | –", "-1.70 | -2.62 | 1.404 | –", "-1.12 | -1.73 | 0.604 | –", "-0.54 | -0.84 | 0.140 | (0.875)", "0.00 | 0.00 | 0.000 | 0.415", "0.25 | 0.39 | 0.030 | 0.239", "0.50 | 0.77 | 0.120 | 0.109", "0.75 | 1.16 | 0.271 | 0.028", "1.00 | 1.54 | (0.472) | 0.000", "1.56 | 2.41 | (1.040) | 0.157", "2.08 | 3.21 | – | 0.629", "2.57 | 3.96 | – | 1.432", "3.04 | 4.70 | – | 2.638"]}, "host_crystal": {"primitive_cell_Å": ["-5.5178 0.0000 0.0000", "0.0000 -5.5178 0.0000", "2.7589 2.7589 3.9129"], "supercell_matrix": [[-2, 1, 0], [-1, -1, 1], [2, 1, 3]], "nearest_image_Å": 12.3, "means_over_directions_in_r²SCAN": {"optical_permittivity": 5.65, "static_permittivity": 335.0, "mean_longitudinal_optical_phonon_meV": 91}, "masses_of_one_band_and_valley_in_HSE06": {"electron": {"density_of_states": 1.0, "harmonic_mean": 0.59}, "hole": {"density_of_states": 3.2, "harmonic_mean": 1.2}}}, "notes_on_the_results": {"notes_with_values_in_HSE06_unless_they_name_another_method": ["In HSE06, HISS and r²SCAN the carrier changes its orbital on the defect between the minima. The curves keep to one orbital, so barriers beyond that change are less sure.", "In the search for starts, HSE06's perfect cell of this host gained energy by distorting, and a defect's two charges may take unequal parts of that gain."]}, "run_times": ["HSE06 relaxation and search for lower electronic states in our DFT code, 3 runs (130 atoms): 36 to 46 s each on one H100.", "HSE06 in our DFT code: both charges' relaxations, the points of both curves, and the searches for lower electronic states (130 atoms): 281 s on one H100.", "HSE06 relaxation of the perfect supercell, and band edges in the primitive cell, in our DFT code (130 atoms): 22 s on one H100.", "HSE06 electron–phonon couplings with the band edges in our DFT code (130 atoms): 91 s on one H100.", "DD-r²SCAN in our DFT code: both charges' relaxations, the points of both curves, and the searches for lower electronic states (130 atoms): 323 s on one H100.", "DD-r²SCAN relaxation of the perfect supercell, and band edges in the primitive cell, in our DFT code (130 atoms): 32 s on one H100.", "HISS in our DFT code: both charges' relaxations, the points of both curves, and the searches for lower electronic states (130 atoms): 376 s on one H100.", "HISS relaxation of the perfect supercell, and band edges in the primitive cell, in our DFT code (130 atoms): 38 s on one H100.", "r²SCAN in our DFT code: both charges' relaxations, the points of both curves, and the searches for lower electronic states (130 atoms): 1,268 s on 32 vCPUs (AMD EPYC 9755).", "r²SCAN relaxation of the perfect supercell, and band edges in the primitive cell, in our DFT code (130 atoms): 18 s on 32 vCPUs (Intel Xeon)."]}